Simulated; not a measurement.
{"formula": "Ba2InAsS5", "space_group": "Cmc2_1", "property": "Seebeck coefficient against doping and temperature", "of": {"carriers": "electrons"}, "method": {"name": "Boltzmann equation at a constant relaxation time, on HSE06's bands with spin–orbit coupling, as our own script fitted them to its levels and r²SCAN's", "program": "The DFT code and BoltzTraP2 26.3.1", "known_error": "In our only tests with gaps over 1 eV in r²SCAN, on three oxides and TiCoSb, whose gaps reach 2.2 eV, it fell short of all 14 measured coefficients, typically by a third. Our checks add no k-points between the lines that a note describes, so a value can occasionally be off by several times what they show, above all where many bands cross near an edge, as in a supercell."}, "notes": ["Each mass is that of one parabolic band with as many electrons and the same conductivity or Seebeck coefficient.", "While one sign of carrier conducts, the coefficient depends on how the relaxation time changes with energy, and not on its length. The second set of values has scattering in proportion to the density of states, which in doped crystals missed measurements by more, nearly always falling short, and sometimes had the wrong sign.", "The highest power factor is sought among the dopings of 10¹⁷ to 10²¹ per cm³ that give the coefficient the carriers' own sign, and leave the Fermi level within 0.5 eV of the gap.", "Doping only moves the Fermi level in the static crystal's bands, which is crude at 10²¹ per cm³. Phonon drag and polarons are left out, and whether the crystal can be so doped or so heated isn't calculated.", "The remaining notes are on the crystal's structure and ground state.", "The gap in r²SCAN+rVV10 is typically 20 to 30% too narrow, by our tests."], "caution": "Some of these results are doubtful; see the notes after them.", "values": {"net_doping_per_cm3": [1e+18, 1e+19, 1e+20, 1e+21], "seebeck_coefficient_microvolt_per_K": {"300 K": [-567, -369, -181, -31], "600 K": [-640, -442, -246, -58], "900 K": [-673, -475, -276, -77]}, "seebeck_coefficient_with_scattering_by_density_of_states_microvolt_per_K": {"300 K": [-521, -324, -146, -46], "600 K": [-621, -424, -234, -80], "900 K": [-674, -476, -281, -101]}, "seebeck_coefficient_by_axis_microvolt_per_K": {"a": {"300 K": [-570, -372, -184, -34], "600 K": [-644, -446, -249, -61], "900 K": [-677, -478, -280, -80]}, "b": {"300 K": [-533, -336, -150, 22], "600 K": [-600, -402, -205, 15], "900 K": [-624, -425, -225, null]}, "c": {"300 K": [-553, -355, -163, 17], "600 K": [-605, -407, -207, 7], "900 K": [-627, -428, -228, -11]}}, "conductivity_over_relaxation_time_1e18_per_ohm_m_s": {"300 K": [0.036, 0.35, 3.5, 30], "600 K": [0.033, 0.33, 3.3, 29], "900 K": [0.032, 0.32, 3.1, 28]}, "conductivity_over_relaxation_time_by_axis_1e18_per_ohm_m_s": {"a": {"300 K": [0.095, 0.95, 9.4, 85], "600 K": [0.091, 0.91, 9.1, 82], "900 K": [0.088, 0.88, 8.7, 80]}, "b": {"300 K": [0.0059, 0.058, 0.51, 2.0], "600 K": [0.0042, 0.041, 0.38, 1.7], "900 K": [0.0032, 0.032, 0.3, null]}, "c": {"300 K": [0.0059, 0.059, 0.56, 2.2], "600 K": [0.0046, 0.046, 0.43, 1.9], "900 K": [0.0036, 0.036, 0.34, 1.6]}}, "undoped_seebeck_coefficient_microvolt_per_K": {"900 K": -175}, "undoped_seebeck_coefficient_with_scattering_by_density_of_states_microvolt_per_K": {"900 K": -413}, "undoped_seebeck_coefficient_by_axis_microvolt_per_K": {"a": {"900 K": -427}, "b": {"900 K": -929}, "c": {"900 K": 990}}, "undoped_conductivity_over_relaxation_time_1e18_per_ohm_m_s": {"900 K": 6.3e-05}, "undoped_conductivity_over_relaxation_time_by_axis_1e18_per_ohm_m_s": {"a": {"900 K": 0.00015}, "b": {"900 K": 4.1e-06}, "c": {"900 K": 3.5e-05}}, "undoped_carriers_of_each_sign_per_cm3": {"900 K": 1100000000000000.0}, "fermi_level_above_the_conduction_band_bottom_eV": {"300 K": [-0.11, -0.05, 0.03, 0.21], "600 K": [-0.27, -0.15, -0.02, 0.21], "900 K": [-0.44, -0.26, -0.07, 0.21]}, "conductivity_mass_in_electron_masses": {"300 K": [0.79, 0.79, 0.8, 0.95], "600 K": [0.84, 0.85, 0.86, 0.98], "900 K": [0.89, 0.89, 0.9, 1.0]}, "seebeck_mass_in_electron_masses": {"300 K": [1.8, 1.8, 1.8, 1.0], "600 K": [1.6, 1.6, 1.5, 0.98], "900 K": [1.3, 1.3, 1.3, 0.89]}, "highest_power_factor_over_relaxation_time_1e10_W_per_m_K2_s": {"300 K": 12, "600 K": 23, "900 K": 30}, "doping_at_that_power_factor_per_cm3": {"300 K": 2e+20, "600 K": 2e+20, "900 K": 3e+20}, "seebeck_coefficient_at_that_power_factor_microvolt_per_K": {"300 K": -147, "600 K": -172, "900 K": -180}, "gap_of_these_bands_eV": 1.96}, "structure": {"cell": {"a": 4.073, "b": 18.028, "c": 12.615}, "sites": [["Ba", "4a", 0, 0.114, 0], ["Ba", "4a", 0, 0.1327, 0.3904], ["As", "4a", 0, 0.2243, 0.6716], ["In", "4a", 0, 0.4357, 0.2366], ["S", "4a", 0, 0.0431, 0.6294], ["S", "4a", 0, 0.2836, 0.0458], ["S", "4a", 0, 0.3082, 0.3194], ["S", "4a", 0, 0.3475, 0.6921], ["S", "4a", 0, 0.4974, 0.905]], "relaxed_in": "r²SCAN+rVV10", "starting_structure": "a guess, made by putting other elements into a known structure and scaling its cell"}, "ground_state": {"method": "r²SCAN+rVV10", "program": "dft", "energy_above_hull_meV_per_atom": 50, "magnetic_order": "none"}, "notes_on_the_results": {"notes": ["The bands are r²SCAN's, corrected by a fit to HSE06's own levels at 36 k-points. Near the edges the fit misses a point that is left out of it by about 2 meV, on average.", "The bands have a gap of 1.96 eV, against a gap of 1.54 eV in r²SCAN with spin–orbit coupling.", "The sums count the calculated bands' states within 1.2 eV of the band edges, with BoltzTraP2's limit on the Fermi function's argument (fd._FD_XMAX) set to 60. For the second set, our script finds the mean squared velocity at each energy in bins of 0.005 meV, on up to eight randomly shifted k-meshes.", "BoltzTraP2 interpolated the bands from 990 k-points that symmetry leaves distinct, and misses further points near the edges by about 1 meV. The crystal's lattice planes lie up to 12.6 Å apart, so each k-point near a band edge was put on a line of 16 across the zone, at right angles to those planes. As a check, the sums were repeated with lines of half as many, and with a Fourier series that is smoother from one line to the next, each time with other random shifts. That changes the given tables of Seebeck coefficients and conductivities by 5% or less, with a coefficient's size taken as at least 86 μV/K and at most 500. The values along an axis are null wherever it conducts under 2% as well as the best, since the fit's errors of a few meV can exceed the bands' own dispersion along it.", "The undoped values hang on the gap, and the coefficient above all on the assumption that electrons and holes have the same relaxation time. At 900 K they hold only for a perfect crystal, since a real one's defects can outnumber so few carriers. At 300 and 600 K so few carriers cross the gap that they aren't given.", "The values without an axis are for grains of all orientations side by side. It can conduct under 5% as well along b and along c as it does at best, so the coefficient there is of little use."]}, "run_times": {"this_property": ["r²SCAN single point, 2 runs (18 atoms): 19 s (20 k-points) and 60 s (80 k-points) on 4 vCPUs (AMD EPYC).", "r²SCAN single point with band energies, 3 runs (18 atoms, 20 k-points): from 11 s (bands at 27 k-points) to 22 s (bands at 35 k-points) on 16 vCPUs (AMD EPYC), summing to 52 s.", "r²SCAN single point with band energies (18 atoms, 20 k-points, bands at 10 k-points): 36 s on 4 vCPUs (AMD EPYC).", "r²SCAN+SOC single point with band energies, 8 runs (18 atoms, 20 k-points): from 12 s (bands at 4 k-points) to 2.9 min (bands at 87 k-points) on 16 vCPUs, summing to 11 min.", "Gaussian-process model of a hybrid's correction to the bands, 3 runs: 2 to 4 s each on 4 vCPUs (AMD EPYC), summing to 8 s.", "HSE06+SOC single point with band energies, 3 runs (18 atoms, 10 k-points, light settings): from 3.9 min to 6.4 min (both of those: bands at 9 k-points) on 32 vCPUs (Intel Xeon), summing to 15 min.", "r²SCAN+SOC single point with band energies, 8 runs (18 atoms, 20 k-points): from 87 s to 3.5 min (both of those: bands at 86 k-points) on 16 vCPUs (Intel Xeon), summing to 18 min.", "BoltzTraP2, band interpolation and Boltzmann transport, 3 runs (18 atoms, 28 bands): from 15 s (512 irreducible k-points) to 21 s (990 irreducible k-points) on 4 vCPUs (AMD EPYC), summing to 57 s.", "Together these used 16 vCPU-hours."]}}